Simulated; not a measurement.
{"formula": "ScCuBeP2", "space_group": "P3m1", "property": "optical response and colour of a metal", "method": {"name": "r²SCAN", "program": "dft", "known_error": "In our tests on 21 metals, its reflectance near 633 nm missed the measured one by 4 percentage points in the median, but by 19 to 28 in copper, TiN and AuAl₂, and in an earlier test by 38 in VN."}, "notes": ["The spectrum is that of independent particles, without local fields or spin–orbit coupling. The free electrons' damping isn't calculated, but taken as 0.1 eV. The transitions between bands are smeared by 0.1 eV, and their lifetimes, which would smooth peaks and dips, are left out.", "A reflectance is a flat surface's at normal incidence, and the colour is that of its mirror reflection in daylight. They and ε are means over polarisations. The film is free-standing and has that mean ε, and the sunlight is AM1.5G. The sphere is far smaller than the wavelength, and a value for a range is a mean over photon energy. The dip is the lowest clear local minimum from 390 to 750 nm, and its place is only rough.", "r²SCAN puts the filled d bands of Cu too high, so any transitions from them begin too low, in a true metal by some tenths of an eV."], "caution": "Some of these results are doubtful; see the notes after them.", "values": {"unscreened_plasma_energy_of_free_electrons_eV": null, "polarisation_of_plasmon_and_onset": "none, as they are those of the mean ε", "lowest_plasmon_eV": null, "interband_onset_eV": null, "reflectance_percent": {"450 nm": 39, "550 nm": 44, "633 nm": 46, "650 nm": 46}, "permittivity_at_633_nm": {"ε1": 11, "ε2": 17}, "dip_in_reflectance": {"wavelength_nm": 430, "reflectance_percent": 39}, "interband_ε2": {"0.5 eV": 0.92, "0.75 eV": 3.1, "1 eV": 6.1, "1.25 eV": 13, "1.5 eV": 18, "2 eV": 17, "3 eV": 12, "5 eV": 9.3}, "colour_CIELAB": {"L*": 72, "a*": 1, "b*": 5, "C*": 5}, "sunlight_absorbed_by_an_opaque_piece_percent": 56, "daylight_through_a_10_nm_film_percent": 28, "width_of_hyperbolic_range_eV": 0.0, "absorption_of_a_small_sphere_in_water_um2_per_um3": {"400 to 700 nm": 11, "700 to 1350 nm": 2.6}, "mean_interband_ε2_from_800_to_2500_nm": 8.3}, "structure": {"cell": {"a": 3.739, "c": 6.166}, "sites": [["Sc", "1a", 0, 0, 0], ["Cu", "1b", "1/3", "2/3", 0.3586], ["Be", "1c", "2/3", "1/3", 0.6105], ["P", "1b", "1/3", "2/3", 0.7313], ["P", "1c", "2/3", "1/3", 0.2424]], "relaxed_in": "r²SCAN", "starting_structure": "a calculated one from the Open Quantum Materials Database"}, "ground_state": {"method": "r²SCAN", "program": "dft", "energy_above_hull_meV_per_atom": 0, "magnetic_order": "none"}, "notes_on_the_results": {"notes": ["In this method it is a semimetal, whose few free carriers depend on how the Fermi level is smeared. Their plasma energy comes out about 1.0 eV, which is too rough to count as a value, and the plasmon gets none either.", "Up to 8 eV, the mean ε₂ of the transitions between bands has local peaks of 19 at 1.6 eV and 15 at 3.4 eV. It is already over 1 at 0.3 eV, the lowest energy that is looked at, so no onset is given.", "The absorption of a small sphere of it in water has no strong, clear peak between 0.5 and 5 eV, but rises to 42 μm² per μm³ by 5 eV. The sphere's plasmon needs ε₁ near −3.5 and a small ε₂.", "From 6.01 eV to 6.72 eV, ε₁ is negative for one polarisation and positive for another, and that is the widest of several such stretches. But to count as hyperbolic it has to be larger in size than ε₂ in both, and no such range is 0.05 eV wide. Within that stretch it comes nearest at 6.32 eV, where ε is 0.86 + 9.1i across c and −0.89 + 7.6i along c.", "The remaining notes are on the crystal's structure and ground state.", "The ground state's bands, in r²SCAN, touch or overlap only slightly, and that functional can close a real gap."]}, "run_times": {"this_property": ["r²SCAN single point with independent-particle optics (5 atoms, 972 k-points, 50 bands, k·p interpolation between the k-points): 57 s on 4 vCPUs (Intel Xeon)."]}}